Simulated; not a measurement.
{"formula": "AuRh(SO4)2", "space_group": "C2/m", "property": "large polarons", "method": {"name": "r²SCAN, by Fröhlich's model and Feynman's solution of it, from the band masses, the Born charges and the vibrations at Γ", "program": "dft", "known_error": "In our tests on six simple semiconductors and halides, the electrons' coupling lay within 20% of the value that follows from measurements in five (listed by Devreese, arXiv:cond-mat/0004497) and was half of it in CuCl (whose measured phonon we took from memory), and holes, edges of d or f bands and compounds of Pb, Bi or Po weren't tested."}, "notes": ["Spin–orbit coupling is left out. Where an edge is made of the levels of Au, other than s levels, it can change that carrier's mass severalfold, and the other values change with the mass.", "Masses are in electron masses, at the polar phonons' energy from each band edge, and α is the Fröhlich coupling. The model leaves out short-range forces, which can trap a carrier whatever its α.", "Here k is in the reciprocal vectors of the cell that is given.", "The remaining notes are on the crystal's structure and ground state.", "In our tests on compounds of Rh, Ir, Pd, Pt or Au with oxygen or a halogen, the gap in r²SCAN was typically 30 to 50% narrower than HSE06's, which may itself be too wide.", "With spin–orbit coupling a gap in r²SCAN is usually too narrow, so it needn't be nearer the real one than the gap without."], "caution": "Some of these results are doubtful; see the notes after them.", "values": {"electron_frohlich_coupling": null, "electron_polaron_binding_meV": null, "electron_polaron_mass_m_e": null, "hole_frohlich_coupling": null, "hole_polaron_binding_meV": null, "hole_polaron_mass_m_e": null, "mean_longitudinal_polar_phonon_meV": null}, "structure": {"cell": {"a": 8.079, "b": 5.206, "c": 8.03, "beta": 98.53}, "sites": [["Au", "2a", 0, 0, 0], ["Rh", "2c", 0, 0, 0.5], ["S", "4i", 0.3324, 0, 0.3069], ["O", "4i", 0.2349, 0, 0.1384], ["O", "4i", 0.2383, 0, 0.4507], ["O", "8j", 0.0578, 0.268, 0.6831]], "relaxed_in": "r²SCAN", "starting_structure": "a calculated one from the Alexandria database"}, "ground_state": {"method": "r²SCAN", "program": "dft", "energy_above_hull_meV_per_atom": 67, "magnetic_order": "none"}, "notes_on_the_results": {"notes": ["A vibration at Γ is imaginary, at 110i cm⁻¹, so the crystal would distort. That vibration's kinetic energy is 100% O.", "ε∞ is 4.07. What follows is for the undistorted crystal, and leaves out any vibration that stays imaginary with the long wave's own field. By the others, 1/ε∞ − 1/ε₀, as a mean over directions, is 0.0833. The longitudinal polar modes that screen most lie between 17 and 148 meV. One mean stands for them only roughly. Of all this, only ε∞ counts as a value.", "Electrons, at the zone-boundary point k = (0.5, 0.5, 0): the conductivity mass is 1.3, and α uses ⟨√m⟩² = 1.7. Summed over the polar modes, α is 1.62, and with a mean phonon of 73 meV the length √(ħ/2mω) is 5.5 Å. That is only a few atomic spacings, so the model's values are rough. The polaron is bound by 121 meV, and its mass is 2.0. With the band's anisotropy, the coupling is taken to add to the polaron's mass as α = 2.14 would in a round band. By direction and band, the masses run from about 0.73 to 11 or more, so one mass stands for them only roughly. None of these numbers for the electrons counts as a value, since the crystal would distort, and since in r²SCAN another valley at a point near k = (0.29, 0, −0.34), or a flat stretch of the band, lies within 0.05 eV of their edge, and the model leaves that out.", "Holes, at a point near k = (0.09, 0.53, −0.03): the conductivity mass is 2.5, and α uses ⟨√m⟩² = 3.2. Summed over the polar modes, α is 2.03, and with a mean phonon of 78 meV the length √(ħ/2mω) is 3.9 Å. The polaron is bound by 163 meV, and its mass is 4.7. With the band's anisotropy, the coupling is taken to add to the polaron's mass as α = 3.12 would in a round band. By direction and band, the masses run from about 1.2 to 30 or more, so one mass stands for them only roughly. So heavy a carrier, with so short a length, may really be a small polaron, which this model doesn't describe. None of these numbers for the holes counts as a value, since the crystal would distort, and since in r²SCAN another valley at the zone-boundary point k = (0.5, 0.5, 0), or a flat stretch of the band, lies within 0.05 eV of their edge, and the model leaves that out.", "With so narrow a calculated gap, ε∞ and a light band's mass can be far off, and the polarons' values with them."]}, "run_times": {"this_property": ["r²SCAN DFPT Γ-point phonons, permittivity and Born charges with their ground state (12 atoms, 147 k-points, further k-points of its own for the field's response): 76 s on 16 vCPUs (Intel Xeon).", "r²SCAN single point with band energies, 2 runs (12 atoms, 64 k-points): 11 s (bands at 189 k-points) and 19 s (bands at 393 k-points) on 16 vCPUs (Intel Xeon).", "r²SCAN single point with band energies, 6 runs (12 atoms, 64 k-points): from 6 s (bands at 10 k-points) to 9 s (bands at 7 k-points) on 4 vCPUs (Intel Xeon), summing to 44 s.", "Together these used 31 vCPU-minutes."]}}